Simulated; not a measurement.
{"formula": "ScZn2Ga", "space_group": "Cmcm", "property": "optical response and colour of a metal", "method": {"name": "r²SCAN", "program": "dft", "known_error": "In our tests on 21 metals, its reflectance near 633 nm missed the measured one by 4 percentage points in the median, but by 19 to 28 in copper, TiN and AuAl₂, and in an earlier test by 38 in VN."}, "notes": ["The spectrum is that of independent particles, without local fields or spin–orbit coupling. The free electrons' damping isn't calculated, but taken as 0.1 eV. The transitions between bands are smeared by 0.1 eV, and their lifetimes, which would smooth peaks and dips, are left out.", "A reflectance is a flat surface's at normal incidence, and the colour is that of its mirror reflection in daylight. They and ε are means over polarisations. The film is free-standing and has that mean ε, and the sunlight is AM1.5G. The sphere is far smaller than the wavelength, and a value for a range is a mean over photon energy. The dip is the lowest clear local minimum from 390 to 750 nm, and its place is only rough.", "The lowest plasmon is taken as the first energy at which ε₁ rises through zero with an ε₂ under 2, or under 5 if that zero is sharp. The strongest peak of energy loss can lie far higher. Over 8 eV ε₁ often grazes zero, so the plasmon can be many eV wide, and another zero could have counted. Its energy hasn't been tested against measurement."], "structure": {"cell": {"a": 3.991, "b": 15.522, "c": 8.739}, "sites": [["Sc", "4a", 0, 0, 0], ["Sc", "4c", 0, 0.1903, 0.25], ["Zn", "4c", 0, 0.3868, 0.25], ["Zn", "4c", 0, 0.5409, 0.25], ["Zn", "8f", 0, 0.1985, 0.6035], ["Ga", "8f", 0, 0.3619, 0.5303]], "relaxed_in": "r²SCAN", "starting_structure": "a calculated one from the Alexandria database"}, "values": {"unscreened_plasma_energy_of_free_electrons_eV": 3.41, "least_unscreened_plasma_energy_over_polarisations_eV": 2.19, "polarisation_of_plasmon_and_onset": "along a", "lowest_plasmon_eV": 13.66, "interband_onset_eV": null, "reflectance_percent": {"450 nm": 48, "550 nm": 52, "633 nm": 56, "650 nm": 57}, "permittivity_at_633_nm": {"ε1": -2.0, "ε2": 21}, "dip_in_reflectance": {"wavelength_nm": 460, "reflectance_percent": 48}, "interband_ε2": {"0.5 eV": 51, "0.75 eV": 49, "1 eV": 41, "1.25 eV": 36, "1.5 eV": 26, "2 eV": 21, "3 eV": 17, "5 eV": 9.8}, "plasmonic_quality_−ε1/ε2_at_633_nm": 0.1, "colour_CIELAB": {"L*": 77, "a*": 3, "b*": 5, "C*": 6}, "sunlight_absorbed_by_an_opaque_piece_percent": 42, "daylight_through_a_10_nm_film_percent": 26, "width_of_hyperbolic_range_eV": 0.0, "absorption_of_a_small_sphere_in_water_um2_per_um3": {"400 to 700 nm": 14, "700 to 1350 nm": 5.0}, "mean_interband_ε2_from_800_to_2500_nm": 41}, "ground_state": {"method": "r²SCAN", "program": "dft", "energy_above_hull_meV_per_atom": 64, "magnetic_order": "none"}, "notes_on_the_results": {"notes": ["The free electrons' plasma energy is 3.41 eV (4.4 along a, 2.2 along b and 3.3 along c). The plasmon is given for light polarised along a, where the crystal conducts best. That polarisation's ε₁ first rises through zero at 1.50 eV, but with an ε₂ of 20 that is too damped to count as a plasmon. The lowest zero that is sharp, or has little loss, is the plasmon at 13.66 eV.", "For light polarised along a, the ε₂ of the transitions between bands is already over 1 at 0.3 eV, the lowest energy that is looked at, so no onset is given. A clear window, in which it stays under 1 just above the plasmon, is looked for only where the plasmon lies under 5 eV.", "At 633 nm, by axis, ε is 1.9 + 19i along a, −4.3 + 23i along b and −3.7 + 22i along c. Depending on the polarisation, it reflects 51% along a, 60% along b and 59% along c, a contrast of 9 points.", "The absorption of a small sphere of it in water has no strong, clear peak between 0.5 and 5 eV, but rises to 53 μm² per μm³ by 5 eV. The sphere's plasmon needs ε₁ near −3.5 and a small ε₂.", "From 1.50 eV to 2.59 eV, ε₁ is negative for one polarisation and positive for another, and that is the widest of several such stretches. But to count as hyperbolic it has to be larger in size than ε₂ in both, and no such range is 0.05 eV wide. Within that stretch it comes nearest at 2.29 eV, where ε is 2.7 + 14i along a, −2.9 + 16i along b and −2.2 + 16i along c."]}, "run_times": {"this_property": ["r²SCAN single point with independent-particle optics (16 atoms, 270 k-points, 199 bands, k·p interpolation between the k-points): 92 s on 16 vCPUs (Intel Xeon)."]}}